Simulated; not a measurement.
{"formula": "Ni", "space_group": "P6_3/mmc", "property": "band gap", "method": {"name": "HSE06, without phonons or spin–orbit coupling", "program": "dft", "known_error": "In our tests HSE06 closed several narrow gaps, of up to 0.3 eV, and an optical one of 0.75 eV. A zero can also be false where the real crystal has a lower symmetry."}, "notes": ["The remaining notes are on the crystal's structure and ground state.", "A real form can lie above another if it is made at high pressure or temperature. DFT can also misrank two forms, as r²SCAN puts rutile above anatase, and hcp Co above bcc.", "r²SCAN can give a metal moments that are too large, or that the real one lacks, and can choose the wrong order."], "values": {"band_gap_eV": 0.0}, "measured": ["Measured on Ni (phase not stated): band gap 0 eV (a metal, no gap).", "Measured on Ni (Fm-3m): band gap 0 eV (a metal, no gap)."], "structure": {"cell": {"a": 2.446, "c": 4.071}, "sites": [["Ni", "2c", "1/3", "2/3", 0.25]], "relaxed_in": "r²SCAN", "starting_structure": "a calculated one from the Materials Project"}, "ground_state": {"method": "r²SCAN", "program": "dft", "energy_above_hull_meV_per_atom": 47, "band_gap_eV": 0.0, "magnetic_order": "ferromagnetic"}, "notes_on_the_results": {"notes": ["Neither spin has a gap at the Fermi level in HSE06.", "The remaining notes are on the crystal's structure and ground state.", "The crystal lies 47 meV per atom above another structure of this formula, a measured one (COD 9013024) in space group Fm-3m."]}, "run_times": {"this_property": ["HSE06 single point with band energies (2 atoms, 847 k-points, bands at 8 k-points, spin-polarised): 65 s on 16 vCPUs (AMD EPYC).", "HSE06 single point (2 atoms, 847 k-points, spin-polarised): 9 s on 16 vCPUs (AMD EPYC).", "Together these used 20 vCPU-minutes."]}}